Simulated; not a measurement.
{"formula": "PdGeF6", "space_group": "P-31c", "property": "band gap and magnetic moments under pressure", "method": {"name": "r²SCAN, from cells of slightly less and more volume with the shape and atoms relaxed, at 0 K", "program": "dft", "known_error": "In our tests of r²SCAN on nine mostly stiff crystals without moments, the gap's dE/d ln V was on average 1.0 eV from the measured one and its dE/dP 7 meV per GPa, though a soft crystal's error per GPa can be many times that, and those tests say nothing of a magnet's slopes."}, "notes": ["The remaining notes are on the crystal's structure and ground state.", "r²SCAN can choose the wrong magnetic order, or give one to a crystal that really has none."], "caution": "The crystal's structure or ground state is in some doubt; see the notes after the results.", "structure": {"cell": {"a": 4.915, "c": 9.289}, "sites": [["Pd", "2c", "1/3", "2/3", 0.25], ["Ge", "2b", 0, 0, 0], ["F", "12i", 0.0129, 0.3063, 0.6121]], "relaxed_in": "r²SCAN", "starting_structure": "a calculated one from the Alexandria database"}, "values": {"gap_slope_with_pressure_meV_per_GPa": 21.6, "gap_slope_with_log_volume_eV": -1.11, "least_direct_gap_slope_with_log_volume_eV": -1.43, "log_moment_slope_with_log_volume": -0.06, "hydrostatic_bulk_modulus_GPa": 51.5}, "ground_state": {"method": "r²SCAN", "program": "dft", "energy_above_hull_meV_per_atom": 10, "band_gap_eV": 2.5, "magnetic_order": "antiferromagnetic"}, "notes_on_the_results": {"notes": ["With 2% less and more volume (steps of 0.02 in ln V), and the shape and atoms relaxed, in the same magnetic order, the pressure changes by +1.08 and −0.98 GPa, which is a bulk modulus of 51.5 GPa. Each 1% of volume changes a by 0.40% and c by 0.21%.", "The r²SCAN gap changes by +21 meV when squeezed and by −24 meV when stretched, so dE/d ln V is −1.11 eV and dE/dP is 21.6 meV per GPa.", "The least direct gap changes by +27 meV when squeezed and by −30 meV when stretched, so its dE/d ln V is −1.43 eV and its dE/dP is 27.8 meV per GPa.", "The integral of the spin density's size, which is 0.25 μB per atom, changes by +0.12% when squeezed and by −0.12% when stretched, so d ln m/d ln V is −0.06.", "The remaining notes are on the crystal's structure and ground state.", "The crystal lies 10 meV per atom above another structure of this formula, one from Alexandria in space group R-3.", "Without a U, the gap in r²SCAN of a compound with moments on an open d shell can be several times too narrow."]}, "run_times": {"this_property": ["r²SCAN relaxation in a fixed cell, 5 runs (16 atoms, 256 k-points, spin-polarised): from 16 s (2 steps) to 34 s (4 steps) on 16 vCPUs (AMD EPYC), summing to 2.0 min.", "r²SCAN single point with band energies, 3 runs (16 atoms, 256 k-points, bands at 27 k-points, spin-polarised): 12 to 16 s each on 16 vCPUs (AMD EPYC), summing to 43 s.", "Together these used 44 vCPU-minutes."]}}